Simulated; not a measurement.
{"formula": "C", "space_group": "Fd-3m", "property": "relaxed structure and ground state", "method": {"name": "PBEsol", "program": "VASP 6.6.1", "in_general": "The crystal is relaxed with density functional theory in VASP, a plane-wave PAW code, using PBEsol, a GGA functional, with spin. DFT starts from a learned potential's guess (PET-MAD or PET-OMat) where that lies near the starting structure, and from the starting structure too where the guess goes far. A few collinear magnetic orders are tried wherever a moment survives, and the relaxation keeps the starting symmetry unless such an order lowers it. All this is at 0 K, for perfectly ordered crystals, without zero-point energy, spin–orbit coupling, a Hubbard U or long-range dispersion forces. VASP gives the energies, forces and stresses, and our own optimiser moves the atoms and the cell, with the stress corrected for the finite cutoff."}, "structure": {"origin_choice": 2, "cell": {"a": 3.554}, "sites": [["C", "8a", 0.125, 0.125, 0.125]], "relaxed_in": "PBEsol", "starting_structure": "a measured one from the Crystallography Open Database", "before_relaxation": {"space_group": "Fd-3m", "origin_choice": 2, "cell": {"a": 3.567}, "sites": [["C", "8a", 0.125, 0.125, 0.125]]}}, "values": {"volume_Å3_per_atom": 5.61, "density_g_per_cm3": 3.55, "formation_energy_eV_per_atom": 0.022, "band_gap_eV": 4.02, "least_direct_gap_eV": 5.58, "magnetic_order": "none"}, "measured": ["Measured at 293 K: a = 3.567 Å (Houben et al., Journal of Applied Crystallography, 2023; COD 2300702). The relaxed volume is 1.1% smaller."], "notes_on_the_results": {"notes": ["Relaxed C: space group Fd-3m, 2 atoms in the primitive cell, 5.61 Å³ per atom, 3.55 g/cm³", "Neighbours: C has 4 C at 1.54 Å.", "Formation energy: 0.022 eV per atom, from graphite (space group P6_3/mmc).", "Magnetism: no moments survive from a start with parallel spins.", "Band gap (PBEsol): 4.02 eV, indirect, from Γ to a point near k = (0.74, 0, 0). The least direct gap is 5.58 eV, at Γ. Here k is in the reciprocal axes of the conventional cell."]}, "run_times": {"this_calculation": ["VASP, PBEsol single point, 2 runs (2 atoms): 3 s (7×7×7 k-mesh, spin-polarised, light settings) and 4 s (12×12×12 k-mesh) on 16 vCPUs (AMD EPYC).", "The learned potential PET-OMat, finite-difference Hessian to precondition DFT's relaxation (2 atoms): 9 s on 4 vCPUs (AMD EPYC).", "VASP, PBEsol relaxation (2 atoms, 7×7×7 k-mesh, 2 steps): 5 s on 16 vCPUs (AMD EPYC).", "VASP, PBEsol single point with band energies (2 atoms, 9×9×9 k-mesh, bands at 154 k-points): 5 s on 16 vCPUs (AMD EPYC).", "Together these used 5.1 vCPU-minutes."]}}